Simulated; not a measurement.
{"series": "Bi in silicides, on a metal's site", "what_changes": "the host", "about": "These values are gathered from the members' own records, and the series may have further members that aren't given here. A pair of members is compared in the methods that have both. The methods disagree on it if two put it in opposite orders, each by more than any stated margin, and it's otherwise too close to tell if one is within that margin. Signs are counted likewise. A percentage is null where the mean size is within the margin. Agreement between methods doesn't show that they're right.", "quantities": [{"quantity": "the solution energy from the guest's element, with the replaced atom going to its own pure element, in eV", "methods_and_checks": [{"for": ["C49 TiSi₂ (Ti site)", "TiSi (Ti site)", "TiSi₂ (Ti site)", "Ti₅Si₃ (Ti site)", "CoSi₂ (Co site)", "NiSi (Ni site)", "NiSi₂ (Ni site)", "Ni₂Si (Ni site)", "Ni₃Si (Ni site)", "ZrSi₂ (Zr site)", "NbSi₂ (Nb site)", "MoSi₂ (Mo site)", "Mo₃Si (Mo site)", "Pd₂Si (Pd site)", "TaSi₂ (Ta site)", "WSi₂ (W site)", "IrSi (Ir site)"], "about": "Calculated in the DFT code at 0 K, at r²SCAN's structures, which began from a learned potential's search. The other methods are single points. These solution energies haven't been checked against measurements."}, {"for": ["VSi₂ (V site)", "CoSi (Co site)"], "about": "The other methods are single points. These solution energies haven't been checked against measurements."}], "members": [{"member": "C49 TiSi₂ (Ti site)", "r²SCAN": 7.61, "PBEsol": 7.19, "RPBE": 6.76, "optB86b-vdW": 6.93}, {"member": "TiSi (Ti site)", "r²SCAN": 6.15, "PBEsol": 5.62, "RPBE": 5.47, "optB86b-vdW": 5.59}, {"member": "TiSi₂ (Ti site)", "r²SCAN": 6.34, "PBEsol": 5.93, "RPBE": 5.77, "optB86b-vdW": 5.78}, {"member": "Ti₅Si₃ (Ti site)", "r²SCAN": 3.65, "PBEsol": 3.23, "RPBE": 3.38, "optB86b-vdW": 3.28}, {"member": "VSi₂ (V site)"}, {"member": "CoSi (Co site)"}, {"member": "CoSi₂ (Co site)", "r²SCAN": 5.23, "PBEsol": 5.24, "RPBE": 5.02, "optB86b-vdW": 5.18}, {"member": "NiSi (Ni site)", "r²SCAN": 6.56, "PBEsol": 6.22, "RPBE": 5.96, "optB86b-vdW": 6.11}, {"member": "NiSi₂ (Ni site)", "r²SCAN": 7.83, "PBEsol": 7.05, "RPBE": 6.46, "optB86b-vdW": 6.65}, {"member": "Ni₂Si (Ni site)", "r²SCAN": 5.91, "PBEsol": 5.53, "RPBE": 5.2, "optB86b-vdW": 5.36}, {"member": "Ni₃Si (Ni site)", "r²SCAN": 4.36, "PBEsol": 4.03, "RPBE": 3.89, "optB86b-vdW": 3.92}, {"member": "ZrSi₂ (Zr site)", "r²SCAN": 5.89, "PBEsol": 5.72, "RPBE": 5.45, "optB86b-vdW": 5.54}, {"member": "NbSi₂ (Nb site)", "r²SCAN": 6.85, "PBEsol": 6.18, "RPBE": 6.19, "optB86b-vdW": 6.08}, {"member": "MoSi₂ (Mo site)", "note": "Its own record lists a doubt.", "r²SCAN": 8.61, "PBEsol": 7.77, "RPBE": 7.67, "optB86b-vdW": 7.57}, {"member": "Mo₃Si (Mo site)", "r²SCAN": 5.33, "PBEsol": 4.97, "RPBE": 4.96, "optB86b-vdW": 4.96}, {"member": "Pd₂Si (Pd site)", "r²SCAN": 2.43, "PBEsol": 2.49, "RPBE": 2.14, "optB86b-vdW": 2.37}, {"member": "TaSi₂ (Ta site)", "r²SCAN": 7.23, "PBEsol": 6.44, "RPBE": 6.41, "optB86b-vdW": 6.34}, {"member": "WSi₂ (W site)", "note": "Its own record lists a doubt.", "r²SCAN": 8.49, "PBEsol": 7.64, "RPBE": 7.5, "optB86b-vdW": 7.43}, {"member": "IrSi (Ir site)", "r²SCAN": 4.33, "PBEsol": 4.22, "RPBE": 3.96, "optB86b-vdW": 3.82}]}, {"quantity": "the migration barrier of the guest and a vacancy as a pair, along the easiest direction, in eV"}, {"quantity": "the activation energy at a fixed concentration of vacancies, in eV"}, {"quantity": "the binding energy of the lowest pair of the guest and a vacancy, positive where they attract, in eV"}]}